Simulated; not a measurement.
{"formula": "MgCd2As2", "space_group": "P-3m1", "property": "band gap", "method": {"name": "HSE06, without phonons or spin–orbit coupling, but for the values that name the coupling", "program": "dft", "known_error": "In our tests on 27 semiconductors to which it gave under 1 eV, HSE06 missed the measured gap by 0.2 eV on average."}, "notes": ["HSE06's band edges were sought on its k-mesh, at points where the ground state's bands lie at or near their edges, and where its own levels pointed to a narrower gap. So a place that symmetry doesn't fix is usually taken from those bands, and is only rough.", "Coordinates of k are in the reciprocal axes of the conventional cell."], "values": {"band_gap_eV": 0.47, "gap_type": "indirect", "valence_top_at": "near k = (0.05, 0.05, 0)", "conduction_bottom_at": "Γ", "least_direct_gap_eV": 0.55, "least_direct_gap_at": "Γ", "band_gap_with_spin_orbit_eV": 0.43}, "structure": {"cell": {"a": 4.3, "c": 6.964}, "sites": [["Mg", "1a", 0, 0, 0], ["Cd", "2d", "1/3", "2/3", 0.3706], ["As", "2d", "1/3", "2/3", 0.7842]], "relaxed_in": "r²SCAN", "starting_structure": "a calculated one from the Alexandria database"}, "ground_state": {"method": "r²SCAN", "program": "dft", "energy_above_hull_meV_per_atom": 44, "band_gap_eV": 0.38, "magnetic_order": "none"}, "notes_on_the_results": {"notes": ["At their nearest, the two edges' k-points lie 0.14 Å⁻¹ apart.", "The gap with spin–orbit coupling is HSE06's, less the 0.04 eV that the coupling takes from the gap in r²SCAN on this structure."]}, "run_times": {"this_property": ["HSE06 single point with band energies (5 atoms, 196 k-points, bands at 7 k-points): 30 s on 16 vCPUs (Intel Xeon).", "r²SCAN+SOC single point with band energies (5 atoms, 196 k-points, with a search for the band edges over many further k-points): 7 s on 16 vCPUs (AMD EPYC).", "Together these used 9.9 vCPU-minutes.", "Of these, the runs added for a study of the band edges with spin–orbit coupling (methods run: r²SCAN+SOC) used 1.9 vCPU-minutes.", "A calculation may also rest on runs that weren't added for it."]}}